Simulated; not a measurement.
{"material": "amorphous SiO₂/largely crystalline HfO₂ with an oxide layer of 75% Ga and 25% Be", "family": "dipole layers between amorphous silica and largely crystalline hafnia", "design": {"dopant": "Be", "codopant": "Ga", "share": 75}, "added_cations_1e14_per_cm2": {"Be": 1.81, "Ga": 5.44}, "method": "Learned potentials made this structure. NEP89 quenched the two films, and PET-MAD relaxed them, and then, with every mass set to 25 u, melted the middle of the stack at 5000 K, held it at 3200 K for 4.5 ps, cooled it to 1400 K in 9 ps and then to 100 K, and relaxed it. r²SCAN at 500 eV (PAW, Γ point, dipole correction) then relaxed it for up to 12 steps, towards 0.12 eV/Å. Atoms tagged 0 stayed where the potentials put them, and those tagged 2 moved as one body. The undoped stacks' and crystalline oxides' values were calculated beforehand in the DFT code, with the same PAW files. A threshold shift is the vacuum step of a blank, which is the same stack with a layer of HfO₂, less this stack's.", "check_against_measurements": "This method missed its check: for six elements, differences between mean shifts were 0.32 V off, where 0.25 was allowed and predicting no change gives 0.44. That supports a large change's direction, and not its size. The other quantities are unchecked. No measured shift was compared for Be. No measured shift was compared for Ga.", "limits": "There is no silicon channel, gate metal or fixed charge, and the layer was put at the interface by hand. The potentials have no explicit long-range electrostatics. PET-MAD's energies favour large dipoles more than r²SCAN's do, so it probably exaggerates differences between layers. The slab's free faces can set its gap. The melt's height is fixed by an assumed volume for each oxide, which the added thickness mostly repeats.", "note": "This is one small glass. Its step scatters from glass to glass by 0.6 to 1.2 V, depending on the layer, so only the mean of many is a prediction. A state's shares are as the DFT code divides it among the atoms, and another division would give other shares.", "zero_of_the_shifts": "The blank only adds HfO₂ to HfO₂, which should shift nothing, yet its vacuum step lies 0.26 ± 0.05 V from that of the stack with no layer, for an unknown cause. So the zero of these shifts is unsure by about that much, and those from the blank were mostly more negative than the measured ones.", "threshold_shift_of_all_cells_V": {"mean": 0.163, "standard_error": 0.08, "cells": 128, "mean_from_the_stack_with_no_layer": 0.428}, "r2SCAN": {"vacuum_step_hafnia_less_silica_eV": -1.974, "slab_gap_eV": 4.111, "highest_filled_state_shares": {"Si": 0.03, "O": 0.95, "Hf": 0.0, "Ga": 0.0, "Be": 0.01}, "lowest_empty_state_shares": {"Si": 0.03, "O": 0.57, "Hf": 0.09, "Ga": 0.3, "Be": 0.01}, "threshold_shift_V": -0.047, "largest_force_left_eV_per_angstrom": 0.081, "dopants": {"Be": {"effective_coordination_number": 2.82, "oxygen_bond_angstrom": 1.534, "share_of_its_oxygens_on_Si": 0.67, "share_of_its_oxygens_on_Hf": 0.5}, "Ga": {"effective_coordination_number": 3.86, "oxygen_bond_angstrom": 1.844, "share_of_its_oxygens_on_Si": 0.35, "share_of_its_oxygens_on_Hf": 0.71}}, "Si_O_Si_bridges": 42, "oxygens_on_one_Si": 12, "O_O_bonds": 0}, "structure_from_the_learned_potentials": {"cell_angstrom": [10.5, 10.5, 29.0], "elements": "Si O Si O Si O Si Si O O O Si O Si O O O Si O O O O Si O Si O O O O Si O O O O O O Si Si Si Si Si O O O O O Si O O O O O O O O O Si O O O Si Si O O O Si O Si O O Si Si O O Hf Hf O O Hf O Hf O O O O Hf Hf O Hf O Hf O O Hf O O O O O Hf O Hf O O O O Hf O O O O Hf O O Hf O O Hf Hf O O Hf O Hf Hf O Hf O O O Hf O O O Hf O O O O O O Hf Hf O O Ga O O Ga O O Ga Ga O O Be O Ga Be O O Ga O", "tags": "0101000011111101111111011001100100101110100001111000001000010100110100101212211221211221122211122111212111112212111122111222121212212212221212221111111111111111111", "positions_angstrom": [[3.743, 9.258, 7.592], [4.244, 1.186, 11.031], [0.996, 9.025, 6.751], [2.554, 0.654, 13.091], [5.669, 6.847, 7.758], [3.729, 0.395, 7.806], [1.188, 6.043, 6.431], [9.689, 3.949, 6.2], [6.207, 10.1, 12.106], [1.743, 8.537, 12.823], [0.876, 3.277, 12.149], [8.725, 1.1, 9.661], [1.289, 7.482, 10.498], [2.342, 4.089, 12.111], [6.398, 7.084, 9.184], [7.779, 6.502, 13.611], [4.904, 1.5, 13.544], [7.092, 4.011, 11.882], [0.127, 4.583, 10.256], [8.505, 10.425, 10.769], [6.6, 3.858, 13.47], [3.042, 3.386, 13.392], [3.985, 4.706, 6.553], [8.008, 0.893, 13.365], [3.308, 1.86, 13.887], [5.349, 4.508, 5.627], [6.988, 3.467, 7.461], [9.318, 2.282, 10.572], [0.283, 0.74, 15.771], [10.188, 5.199, 8.866], [9.614, 4.097, 7.827], [8.514, 8.982, 13.091], [8.946, 6.193, 9.15], [3.477, 3.138, 6.791], [2.047, 5.702, 12.258], [4.702, 2.614, 8.873], [4.632, 9.669, 16.094], [8.67, 7.431, 12.674], [4.583, 2.636, 10.49], [4.295, 1.884, 7.488], [10.016, 3.509, 11.301], [2.595, 9.152, 6.443], [4.532, 5.652, 7.803], [8.241, 4.316, 5.495], [0.747, 9.041, 8.362], [3.397, 3.747, 10.895], [1.241, 7.13, 12.094], [8.125, 7.538, 11.152], [10.225, 6.898, 12.665], [8.18, 1.117, 6.456], [0.695, 7.567, 6.084], [9.844, 1.242, 8.466], [0.072, 10.287, 6.263], [0.232, 5.026, 5.614], [1.615, 10.05, 10.735], [2.716, 5.594, 6.028], [6.854, 4.629, 6.309], [5.634, 1.477, 6.676], [7.288, 1.22, 8.867], [5.259, 5.324, 15.481], [9.772, 1.103, 6.814], [7.787, 10.168, 12.234], [5.046, 8.304, 7.256], [3.22, 8.6, 8.985], [6.939, 5.292, 10.916], [7.619, 6.495, 10.054], [6.85, 6.189, 6.819], [1.725, 8.812, 9.656], [0.929, 5.877, 8.042], [10.278, 2.436, 6.016], [1.502, 10.133, 12.374], [7.044, 1.832, 7.371], [4.332, 10.14, 17.684], [3.091, 3.04, 21.493], [5.46, 1.439, 17.798], [1.842, 6.532, 23.079], [5.945, 4.786, 23.503], [5.244, 8.211, 15.911], [3.047, 9.953, 19.349], [0.695, 4.782, 23.505], [1.842, 3.034, 23.079], [4.286, 1.278, 19.715], [8.34, 3.033, 21.493], [3.229, 9.703, 15.301], [9.419, 3.107, 17.748], [9.754, 8.282, 21.975], [7.092, 3.034, 23.08], [1.612, 6.468, 17.739], [2.911, 3.064, 19.421], [0.698, 8.282, 23.499], [4.504, 8.286, 21.975], [5.619, 10.036, 21.689], [4.226, 4.752, 19.879], [6.602, 1.913, 14.595], [1.505, 2.99, 17.623], [0.697, 1.284, 23.502], [8.339, 6.537, 21.492], [9.454, 1.412, 19.777], [9.614, 6.576, 18.037], [8.158, 6.695, 19.415], [3.138, 4.787, 23.451], [5.717, 4.585, 17.468], [0.368, 6.53, 21.689], [0.151, 4.942, 16.06], [4.219, 8.268, 19.857], [1.794, 8.27, 19.527], [8.199, 9.917, 19.393], [9.586, 8.307, 19.911], [0.37, 3.034, 21.689], [3.088, 10.033, 21.491], [9.617, 9.984, 17.98], [9.755, 4.782, 21.976], [1.738, 4.757, 19.598], [7.12, 5.182, 18.789], [0.288, 1.231, 18.097], [1.628, 10.068, 17.721], [8.389, 1.288, 23.451], [1.841, 10.032, 23.076], [0.333, 8.272, 18.195], [1.719, 1.277, 19.522], [3.977, 3.101, 17.625], [9.755, 1.285, 21.975], [5.946, 1.284, 23.504], [7.09, 6.535, 23.078], [8.108, 3.073, 19.373], [3.139, 8.284, 23.45], [3.139, 6.511, 19.337], [3.139, 1.286, 23.444], [4.33, 6.14, 17.706], [8.386, 4.785, 23.448], [4.504, 4.785, 21.976], [9.453, 4.682, 19.842], [8.39, 8.285, 23.451], [8.339, 10.036, 21.494], [0.307, 4.838, 18.231], [5.618, 3.035, 21.69], [3.089, 6.535, 21.492], [5.947, 8.287, 23.502], [7.184, 0.874, 18.561], [0.366, 10.033, 21.689], [7.646, 4.962, 16.202], [4.507, 1.284, 21.973], [7.093, 10.034, 23.08], [5.618, 6.536, 21.688], [6.147, 2.792, 16.297], [9.747, 1.058, 14.257], [5.782, 0.349, 15.834], [0.524, 8.255, 16.043], [6.835, 5.382, 14.602], [8.729, 2.483, 14.98], [3.003, 1.936, 15.459], [4.175, 6.744, 15.893], [1.15, 6.512, 15.818], [6.103, 2.962, 11.131], [7.123, 8.317, 19.052], [2.759, 2.779, 16.66], [8.724, 3.996, 12.158], [1.518, 9.843, 15.819], [5.09, 0.6, 12.117], [6.203, 3.048, 18.84], [0.092, 0.219, 12.891], [9.108, 3.917, 16.01], [2.678, 6.481, 14.96]]}, "structure_after_r2SCAN": {"cell_angstrom": [10.5, 10.5, 29.0], "elements": "Si O Si O Si O Si Si O O O Si O Si O O O Si O O O O Si O Si O O O O Si O O O O O O Si Si Si Si Si O O O O O Si O O O O O O O O O Si O O O Si Si O O O Si O Si O O Si Si O O Hf Hf O O Hf O Hf O O O O Hf Hf O Hf O Hf O O Hf O O O O O Hf O Hf O O O O Hf O O O O Hf O O Hf O O Hf Hf O O Hf O Hf Hf O Hf O O O Hf O O O Hf O O O O O O Hf Hf O O Ga O O Ga O O Ga Ga O O Be O Ga Be O O Ga O", "tags": "0101000011111101111111011001100100101110100001111000001000010100110100101212211221211221122211122111212111112212111122111222121212212212221212221111111111111111111", "positions_angstrom": [[3.743, 9.258, 7.592], [4.382, 1.136, 11.021], [0.996, 9.025, 6.751], [2.753, 0.553, 13.105], [5.669, 6.847, 7.758], [3.729, 0.395, 7.806], [1.188, 6.043, 6.431], [9.689, 3.949, 6.2], [6.351, 10.086, 12.161], [1.898, 8.472, 12.782], [0.94, 3.237, 12.124], [8.735, 1.099, 9.655], [1.328, 7.452, 10.467], [2.414, 4.03, 12.123], [6.398, 7.084, 9.184], [7.904, 6.511, 13.579], [5.088, 1.523, 13.502], [7.176, 4.017, 11.835], [0.192, 4.553, 10.219], [8.586, 10.397, 10.738], [6.766, 3.816, 13.438], [3.084, 3.306, 13.413], [3.985, 4.706, 6.553], [8.235, 0.877, 13.34], [3.493, 1.798, 13.87], [5.349, 4.508, 5.627], [6.988, 3.467, 7.461], [9.334, 2.268, 10.585], [0.612, 0.695, 15.724], [10.188, 5.199, 8.866], [9.614, 4.097, 7.827], [8.68, 8.97, 13.073], [8.946, 6.193, 9.15], [3.477, 3.138, 6.791], [2.128, 5.648, 12.249], [4.702, 2.614, 8.873], [5.014, 9.601, 16.017], [8.788, 7.424, 12.635], [4.664, 2.6, 10.488], [4.295, 1.884, 7.488], [10.085, 3.491, 11.271], [2.595, 9.152, 6.443], [4.532, 5.652, 7.803], [8.241, 4.316, 5.495], [0.747, 9.041, 8.362], [3.48, 3.691, 10.928], [1.345, 7.085, 12.054], [8.181, 7.556, 11.136], [10.329, 6.874, 12.616], [8.18, 1.117, 6.456], [0.695, 7.567, 6.084], [9.844, 1.242, 8.466], [0.072, 10.287, 6.263], [0.232, 5.026, 5.614], [1.706, 10.028, 10.72], [2.716, 5.594, 6.028], [6.854, 4.629, 6.309], [5.634, 1.477, 6.676], [7.288, 1.22, 8.867], [5.568, 5.216, 15.478], [9.772, 1.103, 6.814], [7.935, 10.15, 12.231], [5.046, 8.304, 7.256], [3.22, 8.6, 8.985], [6.95, 5.325, 10.93], [7.629, 6.517, 10.055], [6.85, 6.189, 6.819], [1.738, 8.796, 9.643], [0.929, 5.877, 8.042], [10.278, 2.436, 6.016], [1.674, 10.072, 12.356], [7.044, 1.832, 7.371], [4.742, 10.071, 17.61], [3.529, 2.978, 21.411], [5.88, 1.374, 17.732], [2.28, 6.47, 22.997], [6.383, 4.724, 23.421], [5.654, 8.151, 15.851], [3.47, 9.9, 19.262], [1.134, 4.72, 23.423], [2.281, 2.972, 22.997], [4.718, 1.216, 19.642], [8.778, 2.971, 21.411], [3.599, 9.599, 15.25], [9.806, 3.056, 17.658], [10.192, 8.22, 21.893], [7.53, 2.972, 22.998], [2.02, 6.405, 17.658], [3.32, 3.012, 19.354], [1.136, 8.22, 23.417], [4.943, 8.224, 21.893], [6.057, 9.974, 21.607], [4.666, 4.683, 19.785], [6.843, 1.902, 14.506], [1.899, 2.955, 17.576], [1.135, 1.222, 23.42], [8.777, 6.475, 21.41], [9.882, 1.358, 19.696], [10.025, 6.524, 17.947], [8.59, 6.633, 19.332], [3.576, 4.725, 23.369], [6.097, 4.528, 17.453], [0.806, 6.468, 21.607], [0.534, 4.895, 15.983], [4.642, 8.215, 19.784], [2.22, 8.216, 19.428], [8.621, 9.848, 19.312], [10.019, 8.245, 19.832], [0.808, 2.972, 21.607], [3.527, 9.971, 21.409], [10.03, 9.92, 17.907], [10.193, 4.72, 21.894], [2.16, 4.708, 19.529], [7.54, 5.114, 18.748], [0.694, 1.173, 18.018], [2.035, 10.025, 17.644], [8.827, 1.226, 23.369], [2.279, 9.97, 22.994], [0.746, 8.217, 18.105], [2.141, 1.222, 19.449], [4.376, 3.038, 17.56], [10.193, 1.223, 21.893], [6.385, 1.222, 23.422], [7.529, 6.473, 22.996], [8.529, 3.02, 19.294], [3.577, 8.222, 23.368], [3.55, 6.465, 19.258], [3.577, 1.224, 23.362], [4.735, 6.123, 17.658], [8.824, 4.723, 23.366], [4.943, 4.723, 21.894], [9.89, 4.624, 19.763], [8.828, 8.223, 23.369], [8.777, 9.974, 21.412], [0.728, 4.784, 18.152], [6.056, 2.973, 21.608], [3.528, 6.473, 21.41], [6.386, 8.225, 23.42], [7.607, 0.8, 18.473], [0.804, 9.971, 21.607], [8.01, 4.929, 16.158], [4.945, 1.222, 21.891], [7.531, 9.972, 22.998], [6.056, 6.474, 21.606], [6.541, 2.74, 16.255], [10.003, 1.029, 14.249], [6.112, 0.312, 15.728], [0.925, 8.208, 15.973], [7.129, 5.302, 14.589], [9.034, 2.481, 14.898], [3.285, 1.825, 15.457], [4.556, 6.701, 15.837], [1.541, 6.462, 15.739], [6.192, 2.958, 11.095], [7.558, 8.25, 18.984], [3.141, 2.729, 16.625], [8.809, 4.06, 12.09], [1.884, 9.82, 15.735], [5.241, 0.59, 12.12], [6.621, 2.972, 18.784], [0.281, 0.173, 12.878], [9.473, 3.887, 15.941], [3.073, 6.44, 14.886]]}, "run_times": ["melt and quench of 2 cells with the learned potential PET-MAD, 64 runs (163 atoms): 2,956 to 6,486 s each on 4 vCPUs (AMD EPYC).", "r²SCAN relaxation, 128 runs (163 atoms): 114 to 1,093 s each on 16 vCPUs (AMD EPYC, Intel Xeon).", "HSE06 single point, 4 runs (163 atoms): 380 to 1,127 s each on 16 vCPUs (AMD EPYC, Intel Xeon)."]}